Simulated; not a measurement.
{"title": "an adsorbed AuCl₂ taking Cl from the terrace, and leaving as AuCl₃, on Au(111) with 4 Cl on the cell's terrace", "sort": "a metal adatom's uptake of a ligand, and its desorption", "process": "chemical etching, by neutral molecules or atoms in a vacuum, with no ions, light or solvent", "equation": "*AuCl₂ + *Cl → AuCl₃(g)", "notation": "A star marks an atom or group that is bound to the metal, and (g) one molecule in the gas. The adatom is written with every ligand that touches it, whether or not that also touches the terrace.", "surface": "Au(111), with one Au adatom as *AuCl₂, and 4 further Cl on the terrace in each cell (3.4 per nm²). A learned potential relaxed 240 arrangements, and DFT 3 of the lowest that have just those ligands on the adatom, a further Cl near it and a whole terrace. The lowest that kept those ligands and the terrace in DFT is used, and another form may be lower.", "series": [{"series": "A metal's adatom takes a ligand from the terrace and desorbs (the element that it takes: Cl; the atoms of that element that it already has: 2; its other ligands, which are O atoms: 0; the atoms of that element on the cell's terrace: 4)", "what_changes": "the metal and its face", "here": "Au on Au(111)"}, {"series": "A metal's adatom takes a ligand from the terrace and desorbs (the metal and its face: Au on Au(111); the atoms of that element that it already has: 2; its other ligands, which are O atoms: 0; the atoms of that element on the cell's terrace: 4)", "what_changes": "the element that it takes", "here": "Cl"}, {"series": "A metal's adatom takes a ligand from the terrace and desorbs (the metal and its face: Au on Au(111); the element that it takes: Cl; its other ligands, which are O atoms: 0; the atoms of that element on the cell's terrace: 4)", "what_changes": "the atoms of that element that it already has", "here": 2}, {"series": "A metal's adatom takes a ligand from the terrace and desorbs (the metal and its face: Au on Au(111); the element that it takes: Cl; the atoms of that element that it already has: 2; its other ligands, which are O atoms: 0)", "what_changes": "the atoms of that element on the cell's terrace", "here": 4}], "method": {"slab": "The slab was cut from the bulk crystal, with 4 atomic layers. The lowest 2 are held at the bulk's places. For this record DFT relaxed all but the 32 held atoms of the slab's 71 (Au₆₅Cl₆), in a periodic cell of 11.60 by 11.60 Å at 120° (1.16 nm²) that is 25 Å high.", "dft": "Plane-wave PAW DFT, with a cutoff of 510 eV (around which the plane waves fade out), a 4×4 mesh of k-points shifted from Γ by 0.5 and 0.5 of a step, Gaussian smearing of 0.2 eV and a dipole correction. Each gas is one molecule in a box, at the same cutoff. Structures were converged on r²SCAN+rVV10's own forces, to 0.03 eV/Å unless a doubt says otherwise, by our optimiser, in which a learned potential only chooses the next point. Each energy is then a single point with a search for lower electronic states, magnetic ones included. The values in rev-vdW-DF2 and RPBE are such single points on r²SCAN+rVV10's structures, and not those methods' own minima or saddles. RPBE has no dispersion term, so can put a state that dispersion binds, as it does a large adsorbed molecule, far too high.", "search": "Paths were searched with the potential PET-MAD (PET-MAD-S 1.6, learned from r²SCAN without spin), with D3(BJ) added. From 4 choices of reacting atoms it relaxed 409 poses with the bonds half made, tried to climb from 14 of them to saddles, and drove the bonds from 40 other starts, and found 43 paths, repeats included. The choices were of these sorts: with Cl pulled along the terrace; with Cl pulled off the terrace. 2 of the lowest paths were then tried in DFT. The record gives the lowest, preferring those without side reactions. Each saddle has a negative curvature in DFT, and was followed down on both sides. A lower path, or another reaction altogether, may exist. Beside those counts, a second search from 48 new starts, with another learned potential, offered DFT one further path. A further search with the first potential set a terrace's Cl down all around the group, and pulled it in from 4 places where it came to rest. That gave no path, or none that looked clearly better, for DFT to follow. Lastly, a learned potential tried 256 hops, turns and uptakes, in search of a lower route, with any minima that the terrace's symmetry or an exchange of like atoms relates taken as one. That gave none.", "zero_point_terms": "They are harmonic, from the vibrations of 8 atoms at and around the reacting bonds, with all the others held.", "warnings": "The optimiser's points go through the program's interface for dynamics, which can warn of a trajectory's energy whenever the search jumps to an unrelated structure. A real change of electronic state at a given structure shows against its single point, and is then listed as a doubt."}, "known_errors": ["This sort of step hasn't been checked against measurements. In a related check of 14 measured bonds of H, O, Cl and I atoms to metals, r²SCAN+rVV10 overbound by a mean 12% (28% in the four with a halogen), where RPBE erred by 5%.", "In 25 such steps whose site and path were searched again, from other seeds and harder, the barrier moved by a mean 0.09 eV (16%). It fell by 0.1 to 0.2 eV in four, and rose by 0.1 to 0.5 eV in six. ", "Energies are electronic ones, extrapolated to no smearing, with no zero-point, thermal or entropy terms and no spin–orbit coupling. They hold for this slab and coverage, and the slab's size wasn't varied for this case.", "The adatom stands for one that a step edge, an ion or earlier etching has supplied, and the cost of making it isn't included. Real metals often etch through a thicker reacted layer, or as dimers and trimers, which weren't calculated."], "doubts": ["The slab lacks the real face's herringbone reconstruction.", "Some of these results are doubtful; see the notes after them."], "reacting_bonds": {"mechanism_searched": "The adatom binds one more Cl, which may also stay bound to the terrace. The path ends at the adsorbed AuCl₃, if that has a minimum, and the desorption is then given only as an energy.", "bonds_to_form": ["Au65–Cl68"], "bonds_free_to_break_or_stay": ["Au61–Cl68"]}, "outcome": "One saddle was found on the path. The step's largest rise is from the path's start to the products apart. At the path's end the new ligand is clear of the terrace.", "values": [{"quantity": "barrier"}, {"quantity": "reverse barrier"}, {"quantity": "largest rise", "definition": "Each method's own largest rise from one state to a later one, between the reactants and the products, among the states that it calculated. In r²SCAN+rVV10 it's from the path's start to the products apart.", "eV": {"r²SCAN+rVV10": 3.94, "rev-vdW-DF2": 3.34, "RPBE": 1.66}, "agreement": "The slab's 2 methods with dispersion span 0.60 eV, or 15% of r²SCAN+rVV10's value.", "zero_point_term_to_add_eV": {"r²SCAN+rVV10": -0.01}}, {"quantity": "reaction energy", "definition": "The energy of the products apart less that of the surface before the step. It's negative where the step releases energy. The surface after is the lowest of 3 relaxed forms.", "eV": {"r²SCAN+rVV10": 3.9, "rev-vdW-DF2": 3.32, "RPBE": 1.66}, "agreement": "The slab's 2 methods with dispersion agree on the sign, and span 0.58 eV, or 15% of r²SCAN+rVV10's value. RPBE, without dispersion, has the same sign as r²SCAN+rVV10.", "zero_point_term_to_add_eV": {"r²SCAN+rVV10": -0.01}}, {"quantity": "reaction energy before anything leaves", "definition": "The energy of the path's end less that of the surface before the step. The path's end may not be the adsorbed product's lowest form.", "eV": {"r²SCAN+rVV10": 1.02, "rev-vdW-DF2": 0.89, "RPBE": 0.66}, "agreement": "The slab's 2 methods with dispersion agree on the sign, and span 0.13 eV, or 13% of r²SCAN+rVV10's value. RPBE, without dispersion, has the same sign as r²SCAN+rVV10.", "zero_point_term_to_add_eV": {"r²SCAN+rVV10": 0.01}}, {"quantity": "desorption energy of what leaves", "definition": "The energy of the products apart less that of the path's end. It includes the surface's relaxation afterwards, and no barrier to it was searched for. The path's end may not be the adsorbed product's lowest form.", "eV": {"r²SCAN+rVV10": 2.88, "rev-vdW-DF2": 2.42, "RPBE": 1.0}, "agreement": "The slab's 2 methods with dispersion agree on the sign, and span 0.46 eV, or 16% of r²SCAN+rVV10's value. RPBE, without dispersion, has the same sign as r²SCAN+rVV10.", "zero_point_term_to_add_eV": {"r²SCAN+rVV10": -0.02}}, {"quantity": "reaction energy to the lowest adsorbed product found", "definition": "The energy of the lowest adsorbed product found, less that of the surface before the step. It came from a later check, which compared the minima that DFT had already met with any new ones that a learned potential proposed and DFT relaxed. No path to it is given. In it the adatom is on 3 terrace atoms, and has Cl at 2.55 Å (on 1 terrace atom), Cl at 2.56 Å (on 1 terrace atom) and Cl at 2.57 Å (on 1 terrace atom). r²SCAN+rVV10 chose that product, and in RPBE the path's end is lower.", "eV": {"r²SCAN+rVV10": 0.63, "rev-vdW-DF2": 0.62}}, {"quantity": "desorption energy from the lowest adsorbed product found", "definition": "The energy of the products apart less that of this adsorbed product. No barrier to it was searched for. r²SCAN+rVV10 chose that product, and in RPBE the path's end is lower.", "eV": {"r²SCAN+rVV10": 3.27, "rev-vdW-DF2": 2.7, "RPBE": 0.93}, "agreement": "The slab's 2 methods with dispersion agree on the sign, and span 0.57 eV, or 17% of r²SCAN+rVV10's value. RPBE, without dispersion, has the same sign as r²SCAN+rVV10."}], "notes": ["In the surface after the step the other adsorbed Cl atoms are in the lowest arrangement that was relaxed for this record, so the energies to the gas include their rearranging."], "states": {"about": "All of these are r²SCAN+rVV10's, unless a key names another method. An atom's number is its place in the cell, and a bonded neighbour is any atom within about 1.3 times the sum of the covalent radii, which at a saddle can be a mere contact. Energies count from the surface before the step, with any arriving gas far away. An imaginary wavenumber is from DFT's curvature along a direction that the optimiser's model gave, so its size is a lower limit. Where a molecule has no bound empty level, its LUMO is a state of its box. A d band's centre is taken from 10 eV below the Fermi level to 5 eV above. The dipole is the whole cell's, and is positive where its positive end is on top.", "in_order": [{"state": "the surface before the step", "is": "a minimum", "energy_eV": 0.0, "lengths_Å": {"Au65–Cl68": 3.7, "Au61–Cl68": 2.55}, "bonded_neighbours_Å": {"Au61": "Cl68 2.55, 9 Au at 2.80 to 2.96", "Au65": "Cl67 2.29, Cl66 2.29, Au53 2.84, Au49 2.92", "Cl68": "Au61 2.55, Au50 2.60"}, "bader_charges_e": {"Au61": 0.12, "Au65": 0.4, "Cl68": -0.42}, "work_function_eV": 6.0, "d_band_centres_from_the_fermi_level_eV": {"Au61": -3.83, "Au65": -3.46}, "dipole_e_Å": -0.48}, {"state": "the path's start", "is": "a minimum", "energy_eV": -0.04, "lengths_Å": {"Au65–Cl68": 3.75, "Au61–Cl68": 2.52}, "bonded_neighbours_Å": {"Au61": "Cl68 2.52, 9 Au at 2.80 to 3.07", "Au65": "Cl66 2.29, Cl67 2.29, Au53 2.84, Au49 2.91", "Cl68": "Au61 2.52, Au64 2.62"}, "bader_charges_e": {"Au61": 0.12, "Au65": 0.4, "Cl68": -0.41}, "work_function_eV": 5.99, "dipole_e_Å": -0.48, "other_bonds_since_the_reactants": "Au64–Cl68 formed, and Au50–Cl68 parted"}, {"state": "the saddle", "is": "a saddle", "energy_eV": 1.05, "lengths_Å": {"Au65–Cl68": 2.39, "Au61–Cl68": 4.93}, "angles_deg": {"Au61–Cl68–Au65": 78}, "imaginary_wavenumber_per_cm": 24, "bonded_neighbours_Å": {"Au61": "9 Au at 2.81 to 2.93", "Au65": "Cl66 2.33, Cl67 2.33, Cl68 2.39, Au53 2.73, Au49 2.87", "Cl68": "Au65 2.39"}, "bader_charges_e": {"Au61": 0.01, "Au65": 0.56, "Cl68": -0.44}, "work_function_eV": 6.6, "dipole_e_Å": -0.87, "other_bonds_since_the_reactants": "Au50–Cl68 parted"}, {"state": "the path's end", "is": "a minimum", "energy_eV": 1.02, "lengths_Å": {"Au65–Cl68": 2.37, "Au61–Cl68": 6.0}, "bonded_neighbours_Å": {"Au61": "9 Au at 2.81 to 2.94", "Au65": "Cl67 2.32, Cl66 2.32, Cl68 2.37, Au53 2.74, Au49 2.91", "Cl68": "Au65 2.37"}, "bader_charges_e": {"Au61": 0.0, "Au65": 0.58, "Cl68": -0.41}, "work_function_eV": 6.68, "dipole_e_Å": -0.92, "other_bonds_since_the_reactants": "Au50–Cl68 parted"}, {"state": "the surface after the step", "is": "a minimum", "bonded_neighbours_Å": {"Au61": "9 Au at 2.80 to 2.98"}, "bader_charges_e": {"Au61": -0.01}, "work_function_eV": 5.73, "dipole_e_Å": -0.3}, {"state": "the leaving gas", "is": "a molecule of AuCl₃", "lengths_Å": {"Au65–Cl68": 2.22}, "bonded_neighbours_Å": {"Au65": "Cl68 2.22, Cl67 2.24, Cl66 2.24", "Cl68": "Au65 2.22"}, "bader_charges_e": {"Au65": 0.81, "Cl68": -0.16}, "homo_lumo_gap_eV": {"r²SCAN+rVV10": 0.99}}]}, "structures": {"about": "Positions in Å of the reacting groups and the atoms that hold them, with the vacuum along +z. The minima and saddles are r²SCAN+rVV10's. The slab is periodic in its plane, so two bonded atoms may be printed a cell apart.", "the path's start": "Au49 -0.01 6.75 13.06; Au52 1.43 4.21 13.09; Au53 2.89 6.72 13.03; Au54 1.39 9.22 13.09; Au61 -2.98 6.82 13.09; Au64 -1.42 4.18 13.06; Au65 1.53 6.70 15.53; Cl66 1.53 8.98 15.69; Cl67 1.56 4.41 15.68; Cl68 -2.06 5.66 15.13", "the saddle": "Au49 -0.06 6.73 13.08; Au52 1.40 4.18 13.07; Au53 2.89 6.72 13.13; Au54 1.38 9.20 13.06; Au61 -2.88 6.75 13.09; Au64 -1.43 4.27 13.08; Au65 1.51 6.74 15.48; Cl66 1.72 9.06 15.58; Cl67 1.66 4.41 15.58; Cl68 -0.16 6.75 17.19", "the path's end": "Au49 -0.04 6.73 13.13; Au52 1.40 4.15 13.08; Au53 2.85 6.71 13.11; Au54 1.38 9.21 13.07; Au61 -2.87 6.75 13.08; Au64 -1.42 4.27 13.08; Au65 1.59 6.75 15.55; Cl66 1.70 9.07 15.59; Cl67 1.62 4.43 15.59; Cl68 0.84 6.75 17.80"}, "notes_on_the_results": {"doubts": ["At the saddle none of the step's own bonds is clearly forming or breaking: each is either well beyond a bond's length or little changed by the unstable mode, in which Cl68 moves most. So it's either a very loose saddle or that of another motion on the way, such as a group's turning. Values that rest on it are this path's, and a better path may lie lower."]}, "run_times": ["search for an adatom's site with the learned potential PET-MAD and D3(BJ), 2 runs (71 atoms): 559 to 991 s each on 16 vCPUs (AMD EPYC).", "r²SCAN+rVV10 relaxation, with the learned potential PET-MAD choosing the steps, 11 runs (67 to 71 atoms): 178 to 1,291 s each on 16 vCPUs (AMD EPYC, AMD EPYC 9755, Intel Xeon).", "r²SCAN+rVV10 single point, with a search for lower electronic states, 14 runs (67 to 71 atoms): 530 to 3,084 s each on 16 vCPUs (AMD EPYC, AMD EPYC 9R45, Intel Xeon, Intel Xeon 6975P-C).", "r²SCAN+rVV10 relaxations of a molecule in the DFT code, from several shapes and spins (4 atoms): 1,830 s on 8 vCPUs (Intel Xeon).", "starts for a second search with the learned potential PET-MAD and D3(BJ), 2 runs (71 atoms): 243 to 254 s each on 8 vCPUs (AMD EPYC).", "searches for saddles and their ends with a learned potential, and not DFT, 7 runs (71 atoms): 7 to 35 s each on one shared H100.", "single points on a second search's paths with the learned potential PET-MAD and D3(BJ), 2 runs (71 atoms): 52 to 61 s each on 4 vCPUs (AMD EPYC).", "search for the step's paths with the learned potential PET-MAD and D3(BJ), 2 runs (71 atoms): 1,432 to 1,635 s each on 16 vCPUs (AMD EPYC).", "r²SCAN+rVV10 search for saddles and their ends in the DFT code, with the learned potential PET-MAD choosing the steps (71 atoms): 5,109 s on 16 vCPUs (Intel Xeon).", "relaxations with the learned potential PET-MAD and D3(BJ) (67 atoms): 231 s on 8 vCPUs (Intel Xeon).", "r²SCAN+rVV10 relaxation of a molecule in the DFT code, with the learned potential PET-MAD choosing the steps, 2 runs (4 atoms): 22 to 51 s each on 8 vCPUs (Intel Xeon).", "r²SCAN+rVV10 single point of a molecule in the DFT code, with a search for lower electronic states, 2 runs (4 atoms): 29 to 113 s each on 8 vCPUs (AMD EPYC, Intel Xeon).", "rev-vdW-DF2 single point of a molecule in the DFT code, with a search for lower electronic states (4 atoms): 28 s on 8 vCPUs (Intel Xeon).", "RPBE single point of a molecule in the DFT code, with a search for lower electronic states (4 atoms): 16 s on 8 vCPUs (Intel Xeon).", "rev-vdW-DF2 single point, with a search for lower electronic states, 2 runs (71 atoms): 473 to 720 s each on 16 vCPUs (AMD EPYC 9755, Intel Xeon).", "RPBE single point, with a search for lower electronic states, 2 runs (71 atoms): 438 to 687 s each on 16 vCPUs (AMD EPYC 9755, Intel Xeon).", "rev-vdW-DF2 single points on 4 structures in the DFT code, with a search for lower electronic states (71 atoms): 1,979 s on 16 vCPUs (Intel Xeon).", "RPBE single points on 4 structures in the DFT code, with a search for lower electronic states (71 atoms): 1,580 s on 16 vCPUs (AMD EPYC).", "r²SCAN+rVV10 force constants by finite differences in the DFT code, 5 runs (67 to 71 atoms): 862 to 9,808 s each on 16 vCPUs (AMD EPYC, Intel Xeon).", "r²SCAN+rVV10 force constants by finite differences in the DFT code (4 atoms): 169 s on 8 vCPUs (Intel Xeon).", "search for paths from an adatom's other sides with the learned potential PET-MAD and D3(BJ) (71 atoms): 887 s on 16 vCPUs (AMD EPYC).", "relaxations with a learned potential, and not DFT (71 atoms): 1 s on one shared H100."]}